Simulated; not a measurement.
{"formula": "YSc3O6", "space_group": "Ia-3", "property": "point defect", "of": {"defect": "interstitial Y"}, "method": {"name": "r²SCAN supercell at one k-point, searched from several starting structures in PBEsol, corrected for its size, and set against HSE06's band edges", "program": "VASP 6.6.1, with our DFT code for the band edges and the permittivity, and pydefect 0.10.1 for the correction", "known_error": "This sort of defect wasn't checked systematically, but donors' levels deeper than 0.1 eV were 0.4 eV from measured ones on average, and anion vacancies' 0.6 eV; formation energies were 0.5 eV off for Schottky and Frenkel pairs, nearly all in halides, and a like calculation of neutral oxygen vacancies was 0.8 eV off."}, "notes": ["The remaining notes are on the crystal's structure and ground state.", "The gap in r²SCAN is typically 20 to 30% too narrow, by our tests."], "caution": "Some of these results are doubtful; see the notes after them.", "values": {"host_band_gap_eV": 5.41, "stable_charges": [3, 2, 1, 0, -1], "transition_levels": [{"charges": "+3/+2", "above_valence_band_eV": 4.14, "below_conduction_band_eV": 1.27}, {"charges": "+2/+1", "above_valence_band_eV": 4.28, "below_conduction_band_eV": 1.13}, {"charges": "+1/0", "above_valence_band_eV": 4.92, "below_conduction_band_eV": 0.49}, {"charges": "0/-1", "above_valence_band_eV": 5.16, "below_conduction_band_eV": 0.25}], "formation_energy_with_fermi_level_at_valence_band_top_eV": {"+3": -8.08, "+2": -3.94, "+1": 0.34, "0": 5.27, "-1": 10.43}, "formation_energy_with_fermi_level_in_mid_gap_eV": 0.03, "growth_for_these_energies": {"favours_the_defect": "most", "chemical_potentials_from_elements_at_0_K_eV": {"Y": -0.05}, "in_equilibrium_with": ["the phases into which the crystal would decompose, in its place", "elemental Sc", "solid Sc₂O₃ from the Materials Project", "solid Y₃ScO₆ (structure by analogy)"]}, "opposite_growth": {"chemical_potentials_from_elements_at_0_K_eV": {"Y": -8.04}, "in_equilibrium_with": ["the phases into which the crystal would decompose, in its place", "O₂ gas at 1000 K and 1 bar", "solid Sc₂O₃ from the Materials Project", "solid Y₃ScO₆ (structure by analogy)"], "adds_to_formation_energy_eV": 7.99}, "unpaired_electrons": {"+3": 0, "+2": 1, "+1": 2, "0": 1, "-1": 0}, "capture_of_a_carrier": {"charge_before": 2, "captures": "hole", "zero_phonon_line_eV": 4.14, "relaxation_energy_eV": 0.6, "mean_phonon_energy_meV": 73, "huang_rhys_factor": 8.3, "classical_barrier_to_nonradiative_capture_eV": 5.18, "emission_peak_if_radiative_eV": 3.54, "emission_width_at_300_K_eV": 0.52}}, "structure": {"cell": {"a": 10.032}, "sites": [["Y", "8a", 0, 0, 0], ["Sc", "24d", 0.2804, 0, 0.25], ["O", "48e", 0.1022, 0.1484, 0.6318]], "relaxed_in": "r²SCAN", "starting_structure": "an ordered model of a disordered alloy, made by putting other elements into a structure from the Materials Project or the Crystallography Open Database and relaxing it with the learned potential PET-OMat"}, "ground_state": {"method": "r²SCAN", "program": "our DFT code", "energy_above_hull_meV_per_atom": 33, "magnetic_order": "none"}, "notes_on_the_results": {"notes": ["Charges from +3 to −1 were calculated, in a supercell of 80 atoms whose images lie 10.0 Å apart. There, at one mean-value k-point, away from Γ, VASP relaxed 17 defect structures with PBEsol, and then, with r²SCAN, the best at each charge that the defect held. A relaxation stops, often at its first step in the second functional, once it is predicted to gain under 4 meV more in the first or 8 meV in the second, and that gain is counted. One that runs out of steps may have up to 50 meV left. The size correction (after Kumagai and Oba) uses a static permittivity of 17.1.", "Aligned by the mean electrostatic potential, HSE06's valence-band top lies 0.69 eV below r²SCAN's, and its conduction-band bottom 0.54 eV above r²SCAN's, whose gap is 4.19 eV with the supercell's settings. Unless it is said below, a deep level stays put while those edges move, so its depth changes by that edge's shift.", "With r²SCAN, VASP also ran the states that are stable or nearly so in a larger supercell, of 160 atoms whose images lie 14.2 Å apart, but at a charge of −1, a filled level lies too near an empty one there to be sure that it holds its electrons. So they all keep the first cell's energies, of which that state's is less sure than usual.", "At a charge of +3, it has 6 O at 2.17 Å. At a charge of +2, with one unpaired electron and 70% of the atoms' spin on one Y and two Sc, it has 6 O at 2.19 Å. At a charge of +1, with two unpaired electrons and 31% of the atoms' spin on one Y, it has 6 O at 2.21 Å. At a charge of 0, with one unpaired electron and 83% of the atoms' spin on one Y and four Sc, it has 6 O at 2.22 Å. At a charge of −1, it has 6 O at 2.22 Å.", "These energies put the crystal 33 meV per atom above its competing phases of other formulas, so it is taken as level with them, which narrows the chemical potentials' range or fixes them. From its element at 0 K, whatever else that would form, it costs 0.05 eV less.", "At a charge of +2 the defect can capture a hole from the valence-band top, which frees 4.14 eV. The atoms then move, by 1.2 amu^½ Å in mass-weighted distance, and give 0.60 eV to phonons, so the emission peaks at 3.54 eV. Of that relaxation, 0.30 eV is the correction for the cell's size, mostly for the ions' polarisation beyond it. The motion and its forces are only those within the cell. By the forces that set off that motion, the phonons' mean energy is 73 meV, and so the Huang–Rhys factor is 8.3. That makes the band 0.49 eV wide at half its height in the cold, and 0.52 eV at 300 K. The two states' parabolas cross 5.2 eV up, which is the classical barrier to capture without light. Any error in HSE06's gap passes into these energies. Stiff modes rule the phonons' mean energy, so the Huang–Rhys factor is a lower bound. The hole is taken from its band's edge, though by this method it first traps itself in this crystal, by 0.48 eV, which would lower the zero-phonon line by as much. In our tests in GaN, this method's emission peaks were 0.15 to 0.9 eV too low.", "O₂ is taken as no richer than at 1000 K and 1 bar, and all else is at 0 K. With the Fermi level less than 2.69 eV above the valence-band top its energy is below zero, so it would form until it had pushed the Fermi level back.", "The size correction reaches 1.6 eV, so the energy at a charge of +3 is less sure. The level (0/−1) lies inside r²SCAN's own conduction band, and would leave the gap if it moved with that edge to HSE06's. The charges +2 and 0 are stable by 0.12 eV at most, which is within this method's error, so they may not all be stable. Each charge's spin was chosen at a k-point that splits degenerate levels, and in PBEsol unless another came close there, so a higher one may be the true one. Only its likeliest places were calculated, so a lower one may have been missed. Only the nearest neighbours are listed, so longer bonds may be left out. Where Y has a partly filled d shell, its levels are less sure, since r²SCAN misplaces such a shell. HSE06 often makes so wide a gap too narrow, by a few tenths of an eV or, in the widest, by over 2 eV, so levels may lie further from one edge or both than is given, and one just inside the true gap may be missed. The edges' error also passes into the formation energies of charged states, and of those with a shallow or localised carrier."]}, "run_times": {"this_property": ["Our DFT code, r²SCAN single point (40 atoms, 3×3×3 k-mesh): 6 s on 16 vCPUs (AMD EPYC).", "Our DFT code, HSE06 single point with band energies (40 atoms, 3×3×3 k-mesh, bands at 4 k-points): 2.9 min on 16 vCPUs (AMD EPYC).", "Our DFT code, r²SCAN single point with band energies (40 atoms, 32 k-points, bands at 4 k-points): 40 s on 4 vCPUs (Intel Xeon Platinum 8259CL).", "Our DFT code, r²SCAN DFPT Γ-point phonons, permittivity and Born charges with their ground state (40 atoms, 3×3×3 k-mesh, further k-points of its own for the field's response): 1.7 min on 16 vCPUs (AMD EPYC).", "pydefect, finite-size charge corrections, 26 runs: 2 to 3 s each on 4 vCPUs, summing to 70 s.", "Its runs, timed or not, include those on the perfect crystal, and any on an element, but not those behind its hull of competing phases."]}}